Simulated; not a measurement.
{"formula": "Mg3CdTe4", "space_group": "P-43m", "property": "point defect", "of": {"defect": "Cd vacancy"}, "method": {"name": "HSE06 supercell at one k-point, with the atoms relaxed from where r²SCAN+rVV10 left them after a search in PBEsol, and corrected for its size, with r²SCAN+rVV10's changes of energy in a larger supercell of 96 atoms", "program": "VASP 6.6.1, with our DFT code for the band gap and the permittivities, and pydefect 0.10.1 for the correction", "known_error": "This sort of defect wasn't checked systematically, but donors' levels deeper than 0.1 eV were 0.3 eV from measured ones on average, and anion vacancies' 0.5 eV; it binds localised holes less deeply than our study in r²SCAN, by up to 2 eV in the widest gaps; those tests had no larger supercell and no relaxation in the hybrid."}, "notes": ["Charges from +4 to −2 were calculated, in a supercell of 48 atoms whose images lie 11.2 Å apart. There, at one mean-value k-point, away from Γ, VASP relaxed 37 defect structures with PBEsol, and then, with r²SCAN+rVV10, the best at each charge that the defect held. A relaxation stops, often at its first step in the second functional, once it is predicted to gain under 4 meV more in the first or 8 meV in the second, and that gain is counted. One that runs out of steps may have up to 50 meV left. The size correction (after Kumagai and Oba) uses a static permittivity of 7.9.", "The remaining notes are on the crystal's structure and ground state.", "The gap in r²SCAN+rVV10 is typically 20 to 30% too narrow, by our tests.", "With spin–orbit coupling a gap in r²SCAN+rVV10 is usually too narrow, so it needn't be nearer the real one than the gap without."], "caution": "Some of these results are doubtful; see the notes after them.", "structure": {"cell": {"a": 6.458}, "sites": [["Mg", "3c", 0, 0.5, 0.5], ["Cd", "1a", 0, 0, 0], ["Te", "4e", 0.253, 0.253, 0.253]], "relaxed_in": "r²SCAN+rVV10", "starting_structure": "an ordered model of a disordered alloy, made by putting other elements into a structure from the Materials Project or the Crystallography Open Database and relaxing it with the learned potential PET-OMat"}, "values": {"host_band_gap_eV": 2.75, "stable_charges": null, "transition_levels": [{"charges": "+2/-1", "above_valence_band_eV": null, "below_conduction_band_eV": null}, {"charges": "-1/-2", "above_valence_band_eV": 1.09, "below_conduction_band_eV": 1.67}]}, "ground_state": {"method": "r²SCAN+rVV10", "program": "our DFT code", "energy_above_hull_meV_per_atom": 2, "magnetic_order": "none"}, "notes_on_the_results": {"notes": ["VASP then relaxed the perfect cell and eight of the defect's structures in HSE06, on the same lattice but without dispersion forces. The perfect cell's atoms hardly moved. The valence-band top is the perfect cell's highest level, moved by r²SCAN's step from its k-point to the true top, and the gap of 2.8 eV is HSE06's by our DFT code. These values leave out spin–orbit coupling, which narrows the ground state's gap by 0.26 eV.", "With r²SCAN+rVV10, VASP also relaxed the states that are stable or nearly so in a larger supercell, of 96 atoms whose images lie 15.8 Å apart, and corrected them likewise. That changed their energies by −0.06 eV at +3, −0.04 eV at +2, −0.10 eV at −1 and −0.04 eV at −2. HSE06 wasn't run in that cell, and its energies at those charges are given the same changes.", "As the Fermi level rises through the gap, the defect's charge seems to go from +2 to −1, then −2. (+2/−1) isn't settled: at a charge of 0, a further hole may well be held like the one before it, but this method can't show by how much. Whatever that state's energy, the charges +1 and −1 cross 0.57 eV above the valence-band top and 2.18 eV below the conduction-band bottom, so the acceptor level is at least that deep. The charge of +2 may not be stable at all, since the state at a charge of 0 may lie lower. (−1/−2) lies 1.09 eV above the valence-band top and 1.67 eV below the conduction-band bottom.", "Counting from the valence-band top, the study from r²SCAN+rVV10's energies, in the same gap, has (+2/−1) unsettled at 0.49 eV; (−1/−2) at 1.43 eV. That study's energy at a charge of −1 isn't plain r²SCAN's, whose self-interaction tends to spread a carrier. The trapped hole's energy is taken from its orbital, as calculated in the same structure without that carrier. Not all of that study's levels are settled.", "At a charge of −2, its 4 nearest Te (at first 2.83 Å away) move about 0.2 Å inwards. At a charge of −1, with one unpaired electron and 65% of the atoms' spin on one Te, its 4 nearest Te (at first 2.83 Å away) move by up to 0.3 Å inwards. At a charge of +2, one Te atom nearby moves 3.6 Å, into the empty site, and then has 3 Te at 2.92 Å.", "At a charge of +4 it can rearrange, but the best such structure that was found misses being stable by 0.75 eV where it comes nearest: one Te atom nearby moves 2.8 Å, into the empty site, and then has 3 Te at 2.78 Å.", "The defect's own relaxation in HSE06 gained 0.02 eV at +4, 0.02 eV at +3, 0.01 eV at +2, 0.02 eV at +1, 0.01 eV at −1 and 0.01 eV at −2. With self-interaction taken out, the study in r²SCAN traps a hole 1.43 eV from the valence-band top, at a charge of −1. Methods can differ by half an eV or more on such a carrier, even on one structure.", "The following capture's numbers are only for information, and aren't settled, since one of its two states isn't counted as stable. At a charge of +2 the defect can capture an electron from the conduction-band bottom, which frees 1.63 eV. The atoms then rearrange, by 37.9 amu^½ Å in mass-weighted distance, and give 1.08 eV to phonons, so the emission peaks at 0.55 eV. Of that relaxation, 0.05 eV is the correction for the cell's size, mostly for the ions' polarisation beyond it. The motion and its forces are only those within the cell. An atom moves by 1.5 Å or more, so that distance is too long if a like site lies nearer. By the forces that set off that motion, the phonons' mean energy is 13 meV, and so the Huang–Rhys factor is 85. That makes the band 0.28 eV wide at half its height in the cold, and 0.56 eV at 300 K. The two states' parabolas cross 0.07 eV up, which is the classical barrier to capture without light. Any error in HSE06's gap passes into these energies. This capture is at the level (+2/+1), 1.13 eV above the valence-band top and 1.63 eV below the conduction-band bottom. That isn't among the levels above, since the state at a charge of +1 misses being stable by 0.37 eV where it comes nearest. In that state, with one unpaired electron and 83% of the atoms' spin on two Te, one Te atom nearby moves 1.0 Å towards the site, and then has 1 Te at 2.75 Å and 2 Mg at 2.86 Å, while one other Te atom moves 0.9 Å towards the site.", "At a charge of 0 at least one starting structure didn't settle, or rearranged the whole cell, and is left out. At a charge of 0 or above, the vacancy's holes can bond the anions around it in many ways. So further starting structures brought those anions together, or moved one towards the empty site. The most promising new structures, if any, were also relaxed in r²SCAN+rVV10, and count where it finds them clearly lower. A still lower one isn't ruled out.", "These further numbers aren't settled. A state at a charge of 0 isn't counted, since a carrier is held only weakly or loosely, and a distortion that wasn't calculated might trap it. If it is counted, then by HSE06's own states, at +4, +3, +2, +1, 0, −1 and −2, the metastable (0/−1) lies 0.56 eV above the valence-band top, (+2/−1) lies 0.76 eV above the valence-band top and the uncounted state at a charge of 0 misses being stable by 0.19 eV.", "At a charge of +2 it has in effect become Te on Cd's site beside a vacancy of Te. No barrier to that change was calculated, so a plain vacancy may persist, with other levels. Only the nearest neighbours are listed, so longer bonds may be left out.", "HSE06 often makes so wide a gap too narrow, by a few tenths of an eV or, in the widest, by over 2 eV, so levels may lie further from one edge or both than is given, and one just inside the true gap may be missed."]}, "run_times": {"this_property": ["Our DFT code, r²SCAN single point, 2 runs (8 atoms): 12 s (32 k-points) and 12 s (128 k-points) on 4 vCPUs (Intel Xeon).", "Our DFT code, r²SCAN single point with band energies, 3 runs (8 atoms): from 7 s (5×5×5 k-mesh, bands at 4 k-points) to 13 s (32 k-points, bands at 19 k-points) on 4 vCPUs (Intel Xeon), summing to 28 s.", "Our DFT code, HSE06 single point (8 atoms, 32 k-points): 16 s on 16 vCPUs (AMD EPYC).", "Our DFT code, r²SCAN DFPT Γ-point phonons, permittivity and Born charges with their ground state (8 atoms, 54 k-points, further k-points of its own for the field's response): 99 s on 4 vCPUs (Intel Xeon 6975P-C).", "pydefect, finite-size charge corrections, 59 runs: 2 to 4 s each on 4 vCPUs, summing to 2.5 min.", "Its runs, timed or not, include those on the perfect crystal, and the semilocal search for the defect's structures."]}}